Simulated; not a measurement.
{"material": "HfSi on CdTe(001)", "family": "semiconductors under one contact", "design": {"semiconductor": "CdTe", "face": "(001)", "contact": "HfSi"}, "name": "HfSi on CdTe(001)", "semiconductor": "CdTe", "semiconductor_face": "(001)", "contact": "HfSi", "contact_structure": "FeB type", "contact_space_group": "Pnma", "spin": "none, so any magnetic order is left out", "terminating_element": null, "segregated_element": null, "method": "Periodic cells of alternating semiconductor and contact, each with two interfaces and its own orientation of the contact, which takes the strain. The learned potential PET-MAD chose each cell's endings and arrangement. Our DFT code then relaxed all but the semiconductor's middle in r²SCAN (PAW, 480 eV). A barrier joins r²SCAN's Fermi level to the bulk's HSE06 band edges through the electrostatic potential in that middle, with spin–orbit coupling in the valence edge. It and the interface energy are means of the cell's two interfaces. The interface energy is against the bulk semiconductor and the strained contact, whose strain energy is the learned potential's, at the chemical potentials given, which are in the middle of any range that is left free, and against the pure element for any added atoms. That with no reservoir has each cell at the potentials that favour it least, of those that the two crystals allow. A relaxation has settled once its forces are under 0.12 eV/Å and the next step promises under 0.03 eV, or once they are under 0.35 eV/Å and two steps have gained under 0.03 eV.", "check_against_measurements": {"summary": "The calculated electron barriers were compared with 84 published values, for cleanly laid metals and a few silicides on 16 semiconductors, and their difference between two semiconductors under one contact was 0.42 eV off (root mean square), or 0.38 eV without two partly finished cases. Diamond, SiC, GaN and ZnO were then set aside, as their barriers had been 0.6 to 1.2 eV off in separate checks of changing the contact, and on the other eleven it was 0.30 eV off, against 0.58 eV for predicting none, with barriers that were 0.16 eV too low on average, and nearly 0.4 eV on ZnS, ZnTe and CdTe. The difference between two contacts on one III–V crystal was worse than predicting none, and so was that between two nitrides or other such compounds on Si or Ge. On Ge, counting a later comparison, six of the seven contacts that were calculated under 0.35 eV measure 0.49 to 0.60. The ordered alloys, InAs, GaSb, AlSb, AlP, BP, BAs, BeTe, CdSe, the polar faces of CdS, compound contacts on any of these but Si and Ge, hole barriers, interface energies and the effect of changing the face are unchecked.", "properties": {"electron barrier": {"bar": "missed, with an error in a change of 0.42 eV, against a bar of 0.40 and 1.50 for predicting no change, once two partly finished cases are counted", "least_change_taken_as_resolved": "0.45 eV"}}, "failed": {"a barrier's change between two contacts on one III–V crystal": "an error in a change of 0.22 eV, against a bar of 0.40 and 0.17 for predicting no change", "a barrier's change between two nitrides or other such compounds on Si or Ge": "an error in a change of 0.36 eV, against a bar of 0.40 and 0.26 for predicting no change"}}, "notes": ["with one cell, the barrier is that of the arrangement found, and another search could give a different one", "every interface is clean and at 0 K; the search lets the outer 3 to 4 Å of each crystal mix, which for a reactive metal can take up most or all of the contact, as that may be only 11 Å thick", "the search is short and can miss the lowest arrangement, and the barriers have no image lowering or band bending", "the k-mesh is shifted to leave out the zone's centre, so states at a band's very edge aren't sampled; a negative barrier means that the Fermi level lies in the band, and its size is rough", "VASP supplied the band edges' small steps from the k-mesh to the true extrema, and the spin–orbit shift"], "caution": "Some of these results are doubtful; see the notes after them.", "electron_barrier_eV": 0.67, "hole_barrier_eV": 0.57, "hse06_band_gap_eV": 1.24, "interface_energy_J_per_m2": 0.68, "interface_energy_with_no_reservoir_J_per_m2": 1.74, "values_are": "means over the cells", "cells_without_a_result": 0, "barrier_standard_error_eV": 0.41, "barrier_standard_error_is": "from the difference between a cell's two interfaces", "chemical_potentials_against_the_elements_eV": {"Cd": -0.57, "Te": -0.57, "Hf": -0.86, "Si": -0.86}, "cells": [{"contact_face": "(011)", "contact_strains_percent": [1.8, -4.4], "area_angstrom2": 43.0, "formula": "Cd13Hf20Si16Te17", "electron_barrier_eV": 0.67, "hole_barrier_eV": 0.57, "interface_energy_J_per_m2": 0.68, "rough_electron_barriers_at_the_semiconductors_upper_and_lower_faces_from_the_field_in_its_middle_eV": [0.26, 1.08], "k_mesh": [4, 4, 1], "largest_force_eV_per_angstrom": 0.112, "relaxation_settled": true, "thickest_mixed_layer_angstrom": 0.0, "contact_atoms": 36, "contact_atoms_over_3.6_angstrom_from_the_semiconductors": 27, "structure_from_the_learned_potential": {"lattice_angstrom": [[4.639, 4.639, 0.0], [-4.639, 4.639, 0.0], [2.987, -1.208, 39.195]], "species": ["Hf", "Hf", "Si", "Si", "Si", "Si", "Hf", "Hf", "Hf", "Hf", "Te", "Te", "Cd", "Te", "Te", "Cd", "Cd", "Te", "Te", "Cd", "Cd", "Te", "Te", "Cd", "Cd", "Te", "Te", "Cd", "Cd", "Te", "Te", "Cd", "Cd", "Te", "Te", "Cd", "Cd", "Te", "Te", "Te", "Hf", "Hf", "Hf", "Hf", "Si", "Si", "Si", "Si", "Hf", "Hf", "Hf", "Hf", "Si", "Si", "Si", "Si", "Hf", "Hf", "Hf", "Hf", "Si", "Si", "Si", "Si", "Hf", "Hf"], "cartesian_positions_angstrom": [[-1.766, 3.548, -15.934], [1.267, 5.159, -15.931], [-1.24, 6.068, -15.146], [-0.852, 1.041, -15.146], [0.41, 3.028, -14.363], [0.735, 7.344, -14.361], [2.899, 3.587, -13.694], [-3.328, 5.199, -13.691], [-1.776, 2.218, -12.967], [-0.069, 5.154, -12.955], [-2.183, 4.464, -11.167], [2.221, 4.767, -11.169], [0.013, 4.643, -8.73], [-0.002, 7.27, -8.241], [0.014, 2.014, -8.232], [-2.314, 2.32, -6.596], [2.329, 2.32, -6.585], [-2.32, 4.639, -4.92], [2.32, 4.639, -4.92], [4.639, 4.639, -3.28], [0.0, 4.639, -3.28], [0.0, 2.32, -1.64], [0.0, 6.959, -1.64], [2.32, 6.959, 0.0], [2.32, 2.32, 0.0], [-2.32, 4.639, 1.64], [2.32, 4.639, 1.64], [4.639, 4.639, 3.28], [0.0, 4.639, 3.28], [0.0, 2.32, 4.92], [0.0, 6.959, 4.92], [2.337, 7.025, 6.55], [2.33, 2.255, 6.547], [-2.71, 4.637, 8.189], [2.51, 4.637, 8.239], [-0.13, 4.703, 8.934], [2.967, 4.627, 11.121], [0.183, 6.735, 11.231], [-0.089, 2.998, 11.463], [-3.061, 4.952, 11.962], [2.397, 6.862, 13.2], [-0.57, 5.127, 13.351], [-0.512, 8.413, 13.852], [1.028, 2.15, 14.026], [1.639, 4.652, 14.676], [-2.701, 4.262, 14.848], [-1.063, 1.258, 15.441], [-1.462, 6.339, 15.482], [1.06, 6.795, 16.27], [-0.513, 3.796, 16.291], [2.646, 3.775, 17.058], [-3.611, 5.369, 17.078], [-1.074, 5.892, 17.87], [-1.474, 1.667, 17.857], [0.151, 7.905, 18.576], [0.548, 2.878, 18.59], [-1.96, 3.805, 19.394], [1.084, 5.405, 19.382], [-0.396, 0.732, 20.145], [-1.992, 6.971, 20.152], [0.535, 7.506, 20.953], [0.141, 3.263, 20.959], [-2.889, 4.884, 21.672], [2.157, 4.48, 21.671], [-0.357, 5.412, 22.478], [-1.955, 2.371, 22.475]]}, "structure_relaxed_in_r2scan": {"lattice_angstrom": [[4.639, 4.639, 0.0], [-4.639, 4.639, 0.0], [3.019, -1.179, 39.216]], "species": ["Hf", "Hf", "Si", "Si", "Si", "Si", "Hf", "Hf", "Hf", "Hf", "Te", "Te", "Cd", "Te", "Te", "Cd", "Cd", "Te", "Te", "Cd", "Cd", "Te", "Te", "Cd", "Cd", "Te", "Te", "Cd", "Cd", "Te", "Te", "Cd", "Cd", "Te", "Te", "Cd", "Cd", "Te", "Te", "Te", "Hf", "Hf", "Hf", "Hf", "Si", "Si", "Si", "Si", "Hf", "Hf", "Hf", "Hf", "Si", "Si", "Si", "Si", "Hf", "Hf", "Hf", "Hf", "Si", "Si", "Si", "Si", "Hf", "Hf"], "cartesian_positions_angstrom": [[-1.78, 3.551, -15.933], [1.264, 5.142, -15.935], [-1.268, 6.066, -15.165], [-0.861, 1.013, -15.164], [0.419, 3.006, -14.416], [0.722, 7.337, -14.409], [2.883, 3.606, -13.679], [-3.314, 5.169, -13.692], [-1.794, 2.222, -13.006], [-0.067, 5.122, -13.007], [-2.14, 4.496, -11.179], [2.222, 4.803, -11.175], [0.022, 4.651, -8.667], [0.009, 7.276, -8.23], [0.024, 2.024, -8.232], [-2.304, 2.32, -6.582], [2.334, 2.32, -6.572], [-2.32, 4.639, -4.92], [2.32, 4.639, -4.92], [4.639, 4.639, -3.28], [0.0, 4.639, -3.28], [0.0, 2.32, -1.64], [0.0, 6.959, -1.64], [2.32, 6.959, 0.0], [2.32, 2.32, 0.0], [-2.32, 4.639, 1.64], [2.32, 4.639, 1.64], [4.639, 4.639, 3.28], [0.0, 4.639, 3.28], [0.0, 2.32, 4.92], [0.0, 6.959, 4.92], [2.331, 7.027, 6.556], [2.325, 2.251, 6.548], [-2.717, 4.644, 8.21], [2.516, 4.626, 8.243], [-0.126, 4.696, 8.892], [2.881, 4.547, 11.186], [0.216, 6.708, 11.171], [-0.064, 2.955, 11.441], [-3.095, 4.87, 12.054], [2.403, 6.834, 13.19], [-0.555, 5.135, 13.323], [-0.53, 8.404, 13.909], [1.031, 2.201, 14.029], [1.606, 4.677, 14.719], [-2.689, 4.281, 14.815], [-1.059, 1.277, 15.432], [-1.449, 6.345, 15.476], [1.053, 6.836, 16.259], [-0.51, 3.782, 16.262], [2.638, 3.786, 17.057], [-3.599, 5.366, 17.053], [-1.07, 5.879, 17.873], [-1.484, 1.664, 17.866], [0.157, 7.93, 18.58], [0.567, 2.894, 18.572], [-1.964, 3.821, 19.396], [1.096, 5.4, 19.388], [-0.392, 0.76, 20.148], [-1.975, 6.972, 20.151], [0.526, 7.506, 20.955], [0.14, 3.259, 20.961], [-2.874, 4.914, 21.669], [2.188, 4.493, 21.666], [-0.342, 5.425, 22.479], [-1.943, 2.382, 22.478]]}}], "notes_on_the_results": {"notes": ["in cell 1 the two interfaces together are rich in the semiconductor's anions, as the search could choose among a face's endings and add atoms; a real contact with fewer to draw on could have another barrier", "the search could add or remove atoms at the chemical potentials given, as if from a reservoir, and the interface energy includes what that gained; had the two crystals been their only source, with pure elements left over, the same cells would give 1.74 J/m², or less if those elements reacted in turn", "the calculated gap is 0.2 to 0.4 eV narrower than the measured one"]}, "run_times": ["structure search with the learned potential PET-MAD (66 atoms): 433 s on 16 vCPUs (AMD EPYC).", "r²SCAN relaxation in our DFT code (66 atoms): 57 s on 16 vCPUs (AMD EPYC).", "r²SCAN single point in our DFT code (66 atoms): 407 s on 16 vCPUs (Intel Xeon)."]}